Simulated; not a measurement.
{"formula": "Pu2VCl8", "space_group": "C2/m", "property": "one free layer's structure and bands, and the energy to peel it off the crystal", "method": {"name": "r²SCAN+U+rVV10 (U = 1 eV on V), with HSE06 for the gap that is marked so", "program": "dft", "known_error": "Layers with moments or a Hubbard U are all but untested against measurement, and in our tests of r²SCAN+rVV10 on others its exfoliation energies lay within the wide scatter of measurements for three crystals and 35% under the one measurement for a fourth, the gaps of 11 monolayers were on average a fifth narrower than tunnelling spectra give on a substrate (which itself narrows them), and the ionisation energies of three dichalcogenides were within 0.15 eV of the usual values on a substrate, so that with the narrow gaps their affinities came out 0.4 to 0.6 eV too large, while wide-gap BN's ionisation energy was 1.5 eV too small. Those tests were all without HSE06."}, "notes": ["Here k is in the reciprocal vectors of the layer's cell.", "The f electrons may fill other orbitals in each run in HSE06, which isn't checked, so those gaps are less sure.", "The layer's gap and levels depend on the Hubbard U, and on the program: in our tests on three such layers, two programs' gaps differed by 0.03 to 0.5 eV.", "The layer's values leave out spin–orbit coupling, which can narrow a gap by up to about 1 eV, and move its edges, where they have Pu states.", "The free layer keeps the order of spins that it has within the crystal, and no other was tried.", "The shortest contact between the crystal's layers is Cl–Cl.", "The layer was relaxed with about 14 Å of vacuum between its images, keeping its symmetry, and wasn't tested for distortions or unstable vibrations. Its cell is converged to about 0.3% by its stress, with any steps made between relaxations in fixed cells.", "The space group and the ground state are the bulk crystal's, as are the sizes of the errors in the later notes, though their warnings about the method hold for the layer too.", "The remaining notes are on the crystal's structure and ground state.", "A partly filled 5f shell has several states in r²SCAN, and a calculation can end in one that is up to 0.1 eV per atom above the lowest, with another gap and another ranking of the magnetic orders.", "r²SCAN puts the filled 5f levels of plutonium too high and the empty ones too low, so the real gap may be much wider than r²SCAN's, as it was by 1.5 to 2 eV in our tests of three dioxides.", "r²SCAN+U+rVV10 can choose the wrong magnetic order, or give one to a crystal that really has none."], "caution": "Some of these results are doubtful; see the notes after them.", "values": {"exfoliation_energy_meV_per_Å2": 12.0, "exfoliation_energy_meV_per_atom": 50, "layer_band_gap_eV": 0.55, "layer_gap_is_direct": null, "layer_least_direct_gap_within_one_spin_eV": 0.56, "layer_least_direct_gap_at": "k = (0, 0.5)", "layer_band_gap_hse06_eV": 2.14, "layer_ionisation_energy_eV": 5.9, "layer_electron_affinity_eV": 5.35, "layer_magnetic_order": "ferromagnetic", "layer_net_moment_μB_per_formula_unit": 13.0, "layer_thickness_between_outermost_nuclei_Å": 4.19, "layer_strain_when_freed_percent": {"least": -0.6, "greatest": 0.1}, "layer_spacing_in_the_crystal_Å": 6.09, "shortest_contact_between_layers_Å": 3.53}, "structure": {"free_layer": {"layer_group_in_its_standard_setting": "c2/m11", "cell": {"a": 3.855, "b": 11.876, "gamma": 99.34}, "columns": ["element", "x", "y", "height_Å", "moment_within_its_sphere_μB"], "atoms": [["Pu", 0.6582, 0.3164, -0.189, 4.7], ["Pu", 0.3418, 0.6836, 0.189, 4.7], ["V", 0.0, 0.0, 0.0, 2.48], ["Cl", 0.1583, 0.3166, -2.093, -0.03], ["Cl", 0.5416, 0.0833, -1.313, -0.01], ["Cl", 0.9097, 0.8194, -1.272, -0.01], ["Cl", 0.7754, 0.5509, -1.219, -0.03], ["Cl", 0.2246, 0.4492, 1.219, -0.03], ["Cl", 0.0903, 0.1806, 1.272, -0.01], ["Cl", 0.4584, 0.9167, 1.313, -0.01], ["Cl", 0.8417, 0.6834, 2.093, -0.03]], "relaxed_in": "r²SCAN+U+rVV10 (U = 1 eV on V)"}, "bulk_crystal": {"cell": {"a": 19.823, "b": 3.878, "c": 7.22, "beta": 95.34}, "sites": [["Pu", "4i", 0.3448, 0, 0.6719], ["V", "2a", 0, 0, 0], ["Cl", "4i", 0.1034, 0, 0.5337], ["Cl", "4i", 0.126, 0, 0.0329], ["Cl", "4i", 0.2596, 0, 0.3124], ["Cl", "4i", 0.4914, 0, 0.7755]], "relaxed_in": "r²SCAN+U+rVV10 (U = 1 eV on V)", "starting_structure": "a calculated one from the Alexandria database"}}, "ground_state": {"method": "r²SCAN+U+rVV10", "program": "dft", "energy_above_hull_meV_per_atom": 44, "magnetic_order": "ferromagnetic", "kind_of_order_is_decided_in_this_method": false}, "notes_on_the_results": {"notes": ["The layer's gap comes out indirect, with its valence top at k = (0, 0.5) and its conduction bottom at a point near k = (0.45, −0.18), but by under 0.1 eV, too little for the method to settle.", "In HSE06, by the DFT code, at the same positions and without spin–orbit coupling, the layer's gap is 2.14 eV. The crystal's gap in HSE06 is 2.17 eV.", "In the DFT code's r²SCAN+U+rVV10, the layer's gap is 0.64 eV with spin–orbit coupling and 0.49 eV without. These runs didn't find the layer's own gap again, even without the coupling. The gaps alone don't show whether it has inverted the bands. The run with the coupling was started with the spins along the layer's normal.", "A gap from a run that may have left the layer's own state isn't given as a value.", "The layer keeps about the crystal's gap, which suggests that its f electrons fill the same orbitals. If they don't, the exfoliation energy may be far off.", "The remaining notes are on the crystal's structure and ground state.", "The ground state's moments on plutonium are the spins alone, without the orbital moments that spin–orbit coupling brings. The real moments on plutonium, and their order, may be quite different, or they may vanish.", "The magnetic order is undecided, since the lowest states are too close to rank with confidence."]}, "run_times": {"this_property": ["r²SCAN+U+rVV10 single point, 12 runs (11 atoms, spin-polarised): from 99 s (24 k-points, cell with vacuum) to 13 min (144 k-points) on 16 vCPUs (Intel Xeon), summing to 92 min.", "r²SCAN+U+rVV10 relaxation in a fixed cell, 4 runs (11 atoms, 24 k-points, spin-polarised, cell with vacuum): from 2.5 min (6 steps) to 8.6 min (7 steps) on 16 vCPUs, summing to 18 min.", "r²SCAN+U+rVV10 single point with band energies, 5 runs (11 atoms, spin-polarised): from 2.1 min (24 k-points, bands at 21 k-points, cell with vacuum) to 4.9 min (20 k-points, bands at 15 k-points) on 16 vCPUs (Intel Xeon), summing to 15 min.", "HSE06 single point with band energies, 2 runs (11 atoms, 12 k-points, bands at 3 k-points, spin-polarised): 7.8 to 10 min each on 32 vCPUs (Intel Xeon).", "HSE06 single point with band energies, 2 runs (11 atoms, 36 k-points, bands at 5 k-points, spin-polarised): 9.2 to 15 min each on 16 vCPUs (Intel Xeon).", "PBEsol+U single point, 4 runs (11 atoms, spin-polarised): from 10 s (5 k-points, cell with vacuum) to 3.5 min (10 k-points) on 4 vCPUs, summing to 4.9 min.", "PBEsol+U search for the lowest filling of the orbitals, 2 runs (11 atoms, spin-polarised, light settings): 58 s (5 k-points, cell with vacuum) and 2.5 min (10 k-points) on 4 vCPUs.", "r²SCAN+U+rVV10+SOC single point with band energies, 2 runs (11 atoms, 20 k-points): 32 min (bands at 15 k-points) and 58 min (with a search for the band edges over many further k-points) on 16 vCPUs (Intel Xeon).", "Together these used 74 vCPU-hours."]}}